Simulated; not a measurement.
{"title": "Selective deposition: a molecule's loss from a full layer of BuPO₃H₂ [butylphosphonic acid] on a disordered RuO₂ layer on Ru(0001), with 3.8 OH per nm² (a model of ruthenium's native oxide), by H₂O [water]", "notation": "A star marks what is bound to the surface. Where an atom or a bond is called the face's, it may be the layer's.", "scope": "Only a few sorts of loss were searched, and “the by-product” is whatever leaves the layer. The co-reactant has to react within the layer. Any that splits elsewhere on the metal and diffuses in is left out. No other isomer of what leaves was searched.", "series": [{"series": "Selective deposition: a molecule's loss from a layer of BuPO₃H₂ [butylphosphonic acid] on each surface, by H₂O [water]", "what_changes": "the surface"}, {"series": "Selective deposition: a molecule's loss from a layer of each inhibitor on a disordered RuO₂ layer on Ru(0001), with 3.8 OH per nm² (a model of ruthenium's native oxide), by H₂O [water]", "what_changes": "the inhibitor"}, {"series": "Selective deposition: a molecule's loss from a layer of BuPO₃H₂ [butylphosphonic acid] on a disordered RuO₂ layer on Ru(0001), with 3.8 OH per nm² (a model of ruthenium's native oxide), by each co-reactant", "what_changes": "the co-reactant"}], "method": {"slab": "The slab has 3 atomic layers of the metal, of which the lowest is held at the bulk's places, under 16 formula units of RuO₂ that a learned potential cooled from 1400 K. r²SCAN+rVV10 chose the places of three split water molecules, and then relaxed shaken forms and the potential's annealed ones, until 60 further shakes gained under 0.02 eV. It carries a layer of PC₄H₁₀O₃ from BuPO₃H₂, held by O–Ru bonds, in place of some of the face's OH (BuPO₃H₂ + OH* → PC₄H₁₀O₃* + H₂O), with 6 in the cell, or 3.8 per nm². Learned potentials proposed that packing, and it's full by our own criterion. For each sort of loss up to three molecules were tried, from the half that the potential finds better held (or the nearest pairs, for a disulfide), and the easiest is given. A weaker one may go sooner, and the last ones later. For this record DFT relaxed all but the 25 held atoms of the slab's 228 (Ru₉₁P₆C₂₄H₆₀O₄₇), in a periodic cell of 13.49 by 13.49 Å at 120° (1.57 nm²) that is 32.5 Å high.", "dft": "Plane-wave PAW DFT, with a cutoff of 540 eV (around which the plane waves fade out), the single k-point (0.25, 0.25), Gaussian smearing of 0.2 eV and a dipole correction. Each gas is one molecule in a box, at the same cutoff. Structures were converged on r²SCAN+rVV10's own forces, to 0.03 eV/Å unless a doubt says otherwise, by our optimiser, in which a learned potential only chooses the next point. Each energy is then a single point with a search for lower electronic states, magnetic ones included. The values in optB88-vdW, rev-vdW-DF2 and RPBE are such single points on r²SCAN+rVV10's structures, and not those methods' own minima or saddles. RPBE has no dispersion term, so can put a state that dispersion binds, as it does a large adsorbed molecule, far too high.", "search_for_poses": "The bound state is the lowest unreacted one that the searches for reactions met, so only places near the reacting sites were tried.", "search_for_reactions": "The sorts of reaction were chosen by rule, from the molecule's groups and the face's sites. Each was searched with the potential PET-MAD (PET-MAD-S 1.6, learned from r²SCAN without spin), with D3(BJ) added, from many docked starts at a few sites of each kind, by climbing from half-made bonds and by driving them. DFT followed the likeliest paths of the likeliest sorts, going by their tops and by how firmly their products are held. A product is its own path's, and a lower one may lie at another site. A saddle has a negative curvature in DFT, and was followed down on both sides. No barrier was searched for between the gas, the bound state and a path's own start. A lower path, or another reaction altogether, may exist.", "warnings": "The optimiser's points go through the program's interface for dynamics, which can warn of a trajectory's energy whenever the search jumps to an unrelated structure. A real change of electronic state at a given structure shows against its single point, and is then listed as a doubt.", "states": "All of these are r²SCAN+rVV10's, unless a key names another method. An atom's number is its place in the cell, and a bonded neighbour is any atom within about 1.3 times the sum of the covalent radii, which at a saddle can be a mere contact. Energies count from the surface before the step, with any arriving gas far away. An imaginary wavenumber is from DFT's curvature along a direction that the optimiser's model gave, so its size is a lower limit. Atoms' moments are Hirshfeld's. Where a molecule has no bound empty level, its LUMO is a state of its box. A d band's centre is taken from 10 eV below the Fermi level to 5 eV above. The dipole is the whole cell's, and is positive where its positive end is on top. Positions are those of the molecule and the atoms that hold it, with the vacuum along +z."}, "known_errors": ["This method's transition states missed our check against measurements: r²SCAN+rVV10 put 18 of 19, mostly of small molecules on silicon and metals, lower against the gas than experiments do, and was off by 0.38 eV on average (76% of their mean size, or 3.7 decades in a rate at 250 °C), and rev-vdW-DF2 by 0.30 eV (59%). A second check judged r²SCAN+rVV10's mean errors by pass marks that we fixed beforehand. Its measurements are mostly of small molecules, and its desorptions mostly of weakly bound ones, near 200 K. The 55 free-energy barriers to desorption from metals were 22% off, mostly too high, which passes, but is no better than guessing one value for all (rev-vdW-DF2 was 30% off, mostly too low, and misses). Without Au and Ag r²SCAN+rVV10's error is 32%, which would miss. The 31 on bare oxides and graphite were 18% off, which passes (rev-vdW-DF2 was 29% off, and misses). The 20 prefactors of desorption were 1.5 decades off, mostly too high, which only just passes, but is no better than guessing one value for all. The 16 free-energy barriers to a first reaction on metals were 26% off, mostly too low, which misses (rev-vdW-DF2 was 26% off, mostly too low, and misses). The 14 free-energy barriers to a layer's decomposition on metals were 51% off, mostly too high, which misses, and is no better than guessing one value for all (rev-vdW-DF2 was 50% off, and misses). The worst was four times too high, in a perfect layer that left its fragments no free site, and 3 more layers gave no value. The 10 chances that a precursor reacts at a collision were 4.2 decades off, too high in 8, which misses, and is no better than guessing one value for all (rev-vdW-DF2 was 4.0 decades off, too high in 8, and misses). About half of those references are our estimates from the dose that saturates a face, whereas the calculation is for its best site. The 12 chances that H₂ or CH₄ reacts at a collision with a metal were 1.6 decades off, too high in 12, which passes (rev-vdW-DF2 was 1.0 decades off, too high in 10, and passes). The 43 full layers' densities were 27% off, which misses. On metals the outcome was right for 42 of 43 molecules that react on heating, and 18 of 27 that leave whole, which misses. Another 5 of its slowest cases hadn't ended. No rate was checked for a precursor of Mo, Ru or Hf, on a native oxide, or for any precursor on a layer.", "Outside the rates, energies are electronic ones, extrapolated to no smearing, with no zero-point, thermal or entropy terms and no spin–orbit coupling. They hold for this slab and coverage, and the slab's size wasn't varied for this case.", "The layer is one small, perfect patch, and its neighbours' rearranging adds noise to every energy. A molecule beside a gap, a step or an earlier loss may go much sooner. One that has made further bonds to the face or to its neighbours, which this layer leaves out, may go much later.", "These are calculated steps on ideal slabs, and no forecast of whether or where a film grows, even where the methods agree. A rule that we built on such steps called 22 of 50 published cases of selective deposition rightly (44%), where always saying “no selectivity” gets 25."], "doubts": ["Some of these results are doubtful; see the notes after them."], "binding": {"value": {"quantity": "adsorption energy, which is negative where it binds. With its sign turned it's the barrier to desorption, if none lies in the way of adsorption", "eV": {"r²SCAN+rVV10": -1.28, "optB88-vdW": -1.09, "rev-vdW-DF2": -0.98, "RPBE": -0.09}, "agreement": "The slab's 3 methods with dispersion agree on the sign, and span 0.30 eV, or 23% of r²SCAN+rVV10's value. RPBE, without dispersion, has the same sign as r²SCAN+rVV10."}, "held_by": "1 bond between its O and the face's Ru and 2 hydrogen bonds between its H and the face's O", "shortest_distances_Å": {"its O to the face's Ru": 2.09, "its H to the face's O": 1.6}, "its_most_stretched_bond": "O–H, by 4%", "states": {"the surface alone": {"bonded_neighbours_Å": {"Ru89": "O106 1.88, O109 1.90, O218 2.04, O115 2.12, O111 2.18, Ru119 2.24", "O128": "P125 1.52, Ru81 2.05"}, "bader_charges_e": {"Ru89": 1.54, "O128": -1.41}, "moments_muB": {"cell": -4.35, "Ru89": 0.21, "O128": 0.01}, "work_function_eV": 5.07, "d_band_centres_from_the_fermi_level_eV": {"Ru89": -1.88}, "cell's_moment_by_method_muB": {"r²SCAN+rVV10": 4.4, "rev-vdW-DF2": 0.0, "optB88-vdW": 0.0, "RPBE": 0.3}, "dipole_e_Å": 0.17}, "the free molecule": {"bonded_neighbours_Å": {"O229": "H230 0.96, H231 0.96", "H231": "O229 0.96"}, "bader_charges_e": {"O229": -1.13, "H231": 0.57}, "homo_lumo_gap_eV": {"r²SCAN+rVV10": 7.22}}, "the bound molecule": {"bonded_neighbours_Å": {"Ru89": "O106 1.85, O109 1.89, O111 2.00, O218 2.05, O229 2.09, O115 2.11", "O128": "P125 1.53, Ru81 2.08", "O229": "H230 0.99, H231 1.00, Ru89 2.09", "H231": "O229 1.00"}, "bader_charges_e": {"Ru89": 1.83, "O128": -1.44, "O229": -1.21, "H231": 0.66, "sum over the atoms from the gas": 0.1}, "moments_muB": {"cell": -2.02, "Ru89": 0.92, "O128": 0.01, "O229": 0.01, "H231": 0.0}, "work_function_eV": 4.85, "dipole_e_Å": 0.36}}, "vibrations": {"method": "r²SCAN+rVV10, harmonic, with imaginary wavenumbers written as negative", "moving_atoms": "H3O3", "zero_point_energy_less_the_reactants_eV": 0.13, "wavenumbers_per_cm": [3289, 3069, 2784, 1672, 1299, 971, 896, 894, 807, 733, 601, 492, 409, 363, 305, 275, 275, 218]}, "positions_Å": "Ru81 6.24 -1.18 12.79; Ru89 9.07 2.75 14.01; O106 8.31 4.42 14.22; O109 10.19 1.23 14.01; O111 10.85 3.56 13.56; O115 8.78 2.42 11.95; P125 4.35 0.21 15.22; O128 5.63 -0.02 14.41; O218 9.36 2.94 16.03; O229 7.63 1.53 14.91; H230 7.25 2.09 15.63; H231 6.88 0.97 14.56"}, "notes_on_the_binding": ["In optB88-vdW the atoms' moments differ much from r²SCAN+rVV10's in the surface alone and the bound molecule.", "In rev-vdW-DF2 the atoms' moments differ much from r²SCAN+rVV10's in the surface alone and the bound molecule.", "In RPBE the atoms' moments differ much from r²SCAN+rVV10's in the surface alone and the bound molecule."], "reactions": [{"sort": "the group's replacement by the co-reactant", "equation": "C₄H₁₀O₃P* + H₂O → BuPO₃H₂ + OH*", "reacting_bonds": {"where_the_path's_search_began": "at a Ru atom bonded to five O and one Ru, for the third molecule that was tried", "bonds_to_form": ["H230–O218"], "bonds_to_break": ["O229–H230"], "pairs_that_the_search_drew_together": ["O229–Ru89"], "bonds_free_to_break_or_stay": ["O216–Ru116", "O218–Ru89"]}, "outcome": "One saddle was found on the path.", "doubts": ["Some of these results are doubtful; see the notes after them."], "values": [{"quantity": "barrier, from the bound molecule to the highest saddle", "eV": {"r²SCAN+rVV10": 1.09, "optB88-vdW": 1.12, "rev-vdW-DF2": 1.08, "RPBE": 1.07}, "agreement": "The slab's 3 methods with dispersion span 0.04 eV, or 4% of r²SCAN+rVV10's value."}, {"quantity": "energy of the highest saddle, from the reactants apart", "eV": {"r²SCAN+rVV10": -0.19, "optB88-vdW": 0.03, "rev-vdW-DF2": 0.1, "RPBE": 0.98}, "agreement": "The slab's 3 methods with dispersion disagree on the sign, and span 0.29 eV, or 153% of r²SCAN+rVV10's value. RPBE, without dispersion, has the opposite sign to r²SCAN+rVV10."}, {"quantity": "reaction energy with all the products on the surface, from the reactants apart", "eV": {"r²SCAN+rVV10": -0.62, "optB88-vdW": -0.31, "rev-vdW-DF2": -0.24, "RPBE": 0.65}, "agreement": "The slab's 3 methods with dispersion agree on the sign, and span 0.38 eV, or 61% of r²SCAN+rVV10's value. RPBE, without dispersion, has the opposite sign to r²SCAN+rVV10."}, {"quantity": "reaction energy with the by-product in the gas, from the reactants apart", "eV": {"r²SCAN+rVV10": 0.94, "optB88-vdW": 1.22, "rev-vdW-DF2": 0.94, "RPBE": -0.47}, "agreement": "The slab's 3 methods with dispersion agree on the sign, and span 0.28 eV, or 30% of r²SCAN+rVV10's value. RPBE, without dispersion, has the opposite sign to r²SCAN+rVV10."}, {"quantity": "desorption energy of the by-product, which includes the surface's relaxation afterwards, with no barrier searched for", "eV": {"r²SCAN+rVV10": 1.56, "optB88-vdW": 1.54, "rev-vdW-DF2": 1.18, "RPBE": -1.12}, "agreement": "The slab's 3 methods with dispersion agree on the sign, and span 0.38 eV, or 24% of r²SCAN+rVV10's value. RPBE, without dispersion, has the opposite sign to r²SCAN+rVV10."}], "notes": ["In optB88-vdW the atoms' moments differ much from r²SCAN+rVV10's in the surface before the step, the saddle, the path's end, the adsorbed complex and the surface after the step.", "In rev-vdW-DF2 the atoms' moments differ much from r²SCAN+rVV10's in the surface before the step, the saddle, the path's end, the adsorbed complex and the surface after the step.", "In RPBE the atoms' moments differ much from r²SCAN+rVV10's in the surface before the step, the saddle, the path's end, the adsorbed complex and the surface after the step."], "states": [{"state": "the path's start", "is": "a minimum", "energy_eV": -1.25, "lengths_Å": {"H230–O218": 2.37, "O229–H230": 0.99, "O229–Ru89": 2.1, "O216–Ru116": 2.07, "O218–Ru89": 2.05}, "other_bonds_since_the_reactants": "O115–Ru119 formed, and Ru72–O115 and Ru89–Ru119 parted"}, {"state": "the saddle", "is": "a saddle", "energy_eV": -0.19, "lengths_Å": {"H230–O218": 1.08, "O229–H230": 1.41, "O229–Ru89": 2.04, "O216–Ru116": 2.12, "O218–Ru89": 2.27}, "angles_deg": {"O229–H230–O218": 142, "Ru89–O218–H230": 74}, "imaginary_wavenumber_per_cm": 456, "bonded_neighbours_Å": {"Ru89": "O106 1.87, O109 1.93, O111 1.95, O115 2.00, O229 2.04, O218 2.27", "Ru116": "O108 1.87, O109 1.90, O77 1.98, O111 1.99, O144 2.10, O216 2.12", "O216": "P215 1.51, Ru116 2.12", "O218": "H230 1.08, P215 1.58, Ru89 2.27", "O229": "H231 0.98, Ru89 2.04, Ru119 2.32", "H230": "O218 1.08"}, "bader_charges_e": {"Ru89": 1.76, "Ru116": 1.87, "O216": -1.45, "O218": -1.43, "O229": -1.12, "H230": 0.65}, "moments_muB": {"cell": -4.93, "Ru89": -0.97, "Ru116": -0.9, "O216": -0.01, "O218": -0.01, "O229": -0.04, "H230": 0.0}, "work_function_eV": 4.78, "dipole_e_Å": 0.43, "other_bonds_since_the_reactants": "O115–Ru119 and Ru119–O229 formed, and Ru72–O115 and Ru89–Ru119 parted"}, {"state": "the path's end", "is": "a minimum", "energy_eV": -0.62, "lengths_Å": {"H230–O218": 1.03, "O229–H230": 2.42, "O229–Ru89": 1.98, "O216–Ru116": 2.13, "O218–Ru89": 2.22}, "bonded_neighbours_Å": {"Ru89": "O106 1.88, O109 1.95, O111 1.95, O229 1.98, O115 2.02, O218 2.22", "Ru116": "O108 1.86, O109 1.91, O77 1.99, O111 2.00, O144 2.10, O216 2.13", "O216": "P215 1.51, Ru116 2.13", "O218": "H230 1.03, P215 1.60, Ru89 2.22", "O229": "H231 0.98, Ru89 1.98, Ru119 2.05", "H230": "O218 1.03"}, "bader_charges_e": {"Ru89": 1.81, "Ru116": 1.86, "O216": -1.45, "O218": -1.43, "O229": -1.02, "H230": 0.68}, "moments_muB": {"cell": -5.78, "Ru89": -1.18, "Ru116": -0.91, "O216": -0.01, "O218": -0.01, "O229": -0.07, "H230": 0.0}, "work_function_eV": 4.56, "dipole_e_Å": 0.61, "other_bonds_since_the_reactants": "O115–Ru119 and Ru119–O229 formed, and Ru72–O115 and Ru89–Ru119 parted"}, {"state": "the surface after the step", "is": "a minimum", "lengths_Å": {"O229–Ru89": 2.0}, "bonded_neighbours_Å": {"Ru89": "O106 1.81, O109 1.87, O111 1.96, O115 1.98, O229 2.00", "Ru116": "O108 1.81, O109 1.86, O77 1.92, O111 1.98, O144 2.09", "O229": "H231 0.98, Ru89 2.00, Ru119 2.04"}, "bader_charges_e": {"Ru89": 1.77, "Ru116": 1.76, "O229": -1.01}, "moments_muB": {"cell": -2.82, "Ru89": -0.39, "Ru116": -0.08, "O229": -0.04}, "work_function_eV": 5.27, "cell's_moment_by_method_muB": {"r²SCAN+rVV10": 2.8, "rev-vdW-DF2": 0.0, "optB88-vdW": 0.0, "RPBE": 0.5}, "dipole_e_Å": -0.01, "other_bonds_since_the_reactants": "O115–Ru119 and Ru119–O229 formed, and Ru72–O115 and Ru89–Ru119 parted"}, {"state": "the leaving gas", "is": "a molecule of PC₄H₁₁O₃", "lengths_Å": {"H230–O218": 0.96}, "bonded_neighbours_Å": {"O216": "P215 1.47", "O218": "H230 0.96, P215 1.60", "H230": "O218 0.96"}, "bader_charges_e": {"O216": -1.54, "O218": -1.4, "H230": 0.61}, "homo_lumo_gap_eV": {"r²SCAN+rVV10": 6.82}}], "positions_Å": {"the saddle": "O77 12.08 1.22 12.15; Ru89 9.16 2.82 13.85; O106 8.46 4.50 14.30; O108 13.52 2.94 13.99; O109 10.20 1.19 13.91; O111 10.92 3.60 13.50; O115 8.81 2.39 11.92; Ru116 11.93 1.96 13.99; Ru119 6.83 2.57 12.44; O144 12.66 0.07 14.54; C211 6.73 0.50 19.60; C212 7.74 1.18 18.68; C213 9.18 0.89 19.09; C214 10.23 1.78 18.42; P215 10.26 1.68 16.63; O216 11.55 2.22 16.06; O217 9.93 0.18 16.31; O218 9.08 2.60 16.11; H219 6.85 -0.58 19.60; H220 6.85 0.85 20.63; H221 5.71 0.73 19.29; H222 7.56 2.25 18.67; H223 7.57 0.84 17.65; H224 9.28 1.03 20.17; H225 9.41 -0.16 18.90; H226 10.06 2.83 18.65; H227 11.24 1.53 18.77; H228 9.99 0.00 15.34; O229 7.53 1.78 14.51; H230 8.19 2.12 15.72; H231 7.57 0.82 14.36", "the surface after the step": "O77 11.84 1.15 12.18; Ru89 9.35 2.90 13.80; O106 8.46 4.40 14.30; O108 13.58 2.95 13.99; O109 10.52 2.03 14.97; O111 11.03 3.83 13.43; O115 8.99 2.27 11.95; Ru116 11.98 2.14 13.82; Ru119 6.94 2.50 12.46; O144 12.68 0.24 14.36; O229 7.73 1.80 14.21; H231 7.82 0.82 14.17"}, "notes_on_the_results": {"doubts": ["The single point of the saddle, whose energy is the one used, lies 0.05 eV above the run that made its structure, so the two are probably in different electronic states.", "The program warned of the electronic state or energy of the saddle (lower energy magnetic state)."]}}], "rates": {"about": "Rates are by transition-state theory, from each named method's energies on r²SCAN+rVV10's structures, with a value for each temperature. The spread is the range of the methods' logarithms. rev-vdW-DF2 and optB88-vdW are close kin, so their agreement shows little. Gases are ideal, with their translation, rigid rotation, symmetry number and spin. Calculated vibrations are r²SCAN+rVV10's harmonic ones, of the whole molecule and of the surface's light atoms that it engages. A small imaginary one counts as real, and any under 50 cm⁻¹ is raised to that. Estimated vibrations come from a rule of ours, which turns a gas's rigid motions into soft vibrations and is fitted to calculated ones, so their prefactors are only typical ones. On 919 calculated states, most of them outside that fit, it misses the free energy's thermal part by 12% on average (about 13-fold in a rate at 280 °C), and by far more with bulky ligands, so it's shifted to match a like calculated state where there is one. Every site is taken to cover 0.2 nm², to match the calculated one, to ignore its neighbours and to trap each molecule that strikes it while it's empty. Desorption follows from that by detailed balance. “At once” marks a constant over kT/h, about 10¹³ s⁻¹, where this theory fails and no spread is given. A reaction's rate is how fast an unreacted site is converted for good, if that were its only reaction. A layer's group that leaves as a molecule counts as lost only once it's in the gas. The rate includes the wait for a molecule, so it can't exceed the collisions, and methods that all reach that limit may still differ on the barrier. Tunnelling, other conformers and a weakly bound molecule's free gliding are left out, so the spread isn't the whole error. These are single steps on an ideal face, and not rates of growth. An estimate of a top's vibrations is raised by 0.13 eV at 500 K, which is the median excess of the calculated ones in like losses.", "celsius": [150, 250, 350, 450], "gas_pressure_Pa": 10, "log10_collisions_with_a_site_per_second": [4.8, 4.7, 4.7, 4.7], "the_whole_molecule": {"vibrations": "calculated", "entropy_of_adsorption_J_per_mol_K_at_250_C_and_1_bar": -170, "desorption": {"log10_prefactor_per_second_at_250_C": 17.4, "arrhenius_activation_energy_eV_at_250_C": {"r²SCAN+rVV10": 1.2, "rev-vdW-DF2": 0.89, "optB88-vdW": 1.0}, "log10_rate_constant_per_second": {"r²SCAN+rVV10": [3.2, 5.9, 7.7, 9.0], "rev-vdW-DF2": [6.8, 8.8, 10.2, 11.2], "optB88-vdW": [5.5, 7.8, 9.3, 10.4], "spread": [3.6, 2.9, 2.5, 2.2]}}, "log10_share_of_sites_taken_if_it_did_not_react": {"r²SCAN+rVV10": [0.0, -1.2, -3.0, -4.4], "rev-vdW-DF2": [-2.0, -4.1, -5.5, -6.5], "optB88-vdW": [-0.8, -3.0, -4.6, -5.7], "spread": [2.0, 2.9, 2.5, 2.1]}}, "reactions": [{"equation": "C₄H₁₀O₃P* + H₂O → BuPO₃H₂ + OH*", "vibrations": "calculated and estimated", "over_its_transition_state_from_the_bound_molecule": {"log10_prefactor_per_second_at_250_C": 14.9, "arrhenius_activation_energy_eV_at_250_C": {"r²SCAN+rVV10": 1.17, "rev-vdW-DF2": 1.15, "optB88-vdW": 1.19}, "log10_rate_constant_per_second": {"r²SCAN+rVV10": [1.0, 3.6, 5.4, 6.8], "rev-vdW-DF2": [1.2, 3.8, 5.6, 6.9], "optB88-vdW": [0.7, 3.4, 5.2, 6.6], "spread": [0.5, 0.4, 0.4, 0.3]}}, "log10_reverse_rate_constant_per_second": {"r²SCAN+rVV10": [8.6, 9.8, 10.7, 11.4], "rev-vdW-DF2": [9.7, 10.7, 11.4, 12.0], "optB88-vdW": [9.6, 10.7, 11.4, 12.0], "spread": [1.1, 0.9, 0.7, 0.6]}, "desorption_of_its_by_product": {"log10_prefactor_per_second_at_250_C": 21.6, "arrhenius_activation_energy_eV_at_250_C": {"r²SCAN+rVV10": 1.51, "rev-vdW-DF2": 1.13, "optB88-vdW": 1.48}, "log10_rate_constant_per_second": {"r²SCAN+rVV10": [3.6, 7.1, 9.4, 11.1], "rev-vdW-DF2": [8.1, 10.7, 12.5, "at once"], "optB88-vdW": [3.9, 7.3, 9.6, 11.2], "spread": [4.5, 3.6, 3.1, null]}}, "log10_chance_that_a_colliding_molecule_reacts_before_it_leaves": {"r²SCAN+rVV10": [-7.2, -5.1, -3.6, -2.8], "rev-vdW-DF2": [-7.2, -5.3, -4.7, -4.3], "optB88-vdW": [-10.5, -7.8, -5.9, -4.6], "spread": [3.3, 2.7, 2.3, 1.8]}, "log10_rate_per_site_per_second": {"r²SCAN+rVV10": [-4.0, -0.4, 1.1, 1.9], "rev-vdW-DF2": [-2.4, -0.6, 0.0, 0.4], "optB88-vdW": [-5.8, -3.0, -1.2, 0.1], "spread": [3.4, 2.6, 2.3, 1.8]}}]}, "notes_on_the_results": {"doubts": ["This is one patch of 1.6 nm², whose sites differ from each other and from other patches', and it has many forms of much the same energy. Its thickness and oxygen content were set, and not calculated. In r²SCAN+rVV10 some of its Ru have weak moments, which weren't checked against a measurement.", "The layer is crowded, in that its weakest molecule gains 1.0 eV less than a lone one in r²SCAN+rVV10. Any one molecule's loss can relieve that, so a fast loss may only thin the layer.", "The face has rearranged under the bound molecule, in that 1 of its Ru–O bonds parted. The binding includes that, and no barrier to it was searched for."]}, "run_times": ["r²SCAN+rVV10 relaxation, with the learned potential PET-MAD choosing the steps, 7 runs (212 to 231 atoms): 2,748 to 14,000 s each on 16 vCPUs (Intel Xeon).", "r²SCAN+rVV10 single point, with a search for lower electronic states, 10 runs (212 to 231 atoms): 1,456 to 5,544 s each on 16 vCPUs (AMD EPYC, Intel Xeon).", "r²SCAN+rVV10 relaxation of a molecule in the DFT code, with the learned potential PET-MAD choosing the steps, 2 runs (3 to 19 atoms): 14 to 36 s each on 8 vCPUs (AMD EPYC).", "r²SCAN+rVV10 single point of a molecule in the DFT code, with a search for lower electronic states, 2 runs (3 to 19 atoms): 15 to 33 s each on 8 vCPUs (AMD EPYC).", "search for the step's paths with the learned potential PET-MAD and D3(BJ) (231 atoms): 8,459 s on 32 vCPUs (AMD EPYC).", "r²SCAN+rVV10 search for saddles and their ends in the DFT code, with the learned potential PET-MAD choosing the steps (231 atoms): 27,221 s on 16 vCPUs (AMD EPYC).", "anneals by molecular dynamics, and relaxations with a learned potential, and not DFT (212 atoms): 26 s on one shared H100.", "rev-vdW-DF2 single point of a molecule in the DFT code, with a search for lower electronic states, 2 runs (3 to 19 atoms): 9 to 56 s each on 8 vCPUs (AMD EPYC, Intel Xeon).", "optB88-vdW single point of a molecule in the DFT code, with a search for lower electronic states, 2 runs (3 to 19 atoms): 16 to 57 s each on 8 vCPUs (AMD EPYC, Intel Xeon).", "RPBE single point of a molecule in the DFT code, with a search for lower electronic states, 2 runs (3 to 19 atoms): 6 to 33 s each on 8 vCPUs (AMD EPYC, Intel Xeon).", "rev-vdW-DF2 single point, with a search for lower electronic states (228 atoms): 2,309 s on 16 vCPUs (Intel Xeon).", "optB88-vdW single point, with a search for lower electronic states (228 atoms): 740 s on 16 vCPUs (AMD EPYC).", "RPBE single point, with a search for lower electronic states (228 atoms): 1,419 s on 16 vCPUs (Intel Xeon).", "rev-vdW-DF2 single points on 4 structures in the DFT code, with a search for lower electronic states (231 atoms): 3,907 s on 16 vCPUs (Intel Xeon).", "optB88-vdW single points on 4 structures in the DFT code, with a search for lower electronic states (231 atoms): 3,909 s on 16 vCPUs (Intel Xeon).", "RPBE single points on 4 structures in the DFT code, with a search for lower electronic states (231 atoms): 11,831 s on 16 vCPUs (Intel Xeon).", "r²SCAN+rVV10 force constants by finite differences in the DFT code, 12 runs (212 to 231 atoms): 4,563 to 25,962 s each on 16 vCPUs (AMD EPYC, Intel Xeon).", "r²SCAN+rVV10 force constants by finite differences in the DFT code, 2 runs (3 to 19 atoms): 57 to 706 s each on 8 vCPUs (AMD EPYC).", "a run of the DFT code that needed more memory (231 atoms): 5,374 s on 16 vCPUs (AMD EPYC).", "r²SCAN+rVV10 force constants by finite differences in the DFT code (231 atoms): 6,849 s on 32 vCPUs (AMD EPYC)."]}